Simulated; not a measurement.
{"formula": "Sr2CoPdN", "space_group": "P4/mmm", "property": "orbital make-up of the electronic states", "method": {"name": "r²SCAN, with Löwdin's projections of the states", "program": "our DFT code", "known_error": "In our tests on 61 crystals, our DFT code and VASP agreed within 0.05 eV on a centre and 1 point on a share nine times in ten, but another choice of orbitals often changes a share by 10 to 60% of itself, and typically moves a centre by 0.1 eV, or by 0.3 for an early metal's d and 0.7 for a metal's p."}, "notes": ["Our DFT code projects the states on free atoms' orbitals, made orthogonal by Löwdin's method, and our own script averages over energy, so counts and shares are approximate.", "A shell's centre is the mean energy of the middle 80% of its filled states, over all its element's atoms, and its marks are the means around their 10% and 90% points. Its count includes its share of the bonds, so a formally empty shell has one too.", "What a shell has below the lowest energy that is counted, as in the 2s bands of N, O and F, is left out, so its count can be short.", "Energies are from the Fermi level, and states are counted down to −12 eV. A shell may have gaps between its marks, so its centre is a mean and needn't be a level. Weight in a distant band can pull a mark far out, and the centre too.", "Densities of states are of both spins, and are converged to about 5%, except beside narrow peaks and in dips. Those at the Fermi level are averaged over about 0.1 eV, so beside a steep edge they take in its tail.", "The rest of the states lies in shells that aren't named, such as most elements' outer s, or in no orbital, as between the atoms. Most metals' empty p shells aren't projected on, so their neighbours' counts and shares take in part of that weight.", "The empty d shell of Sr is projected on for the shares, and not for the counts.", "The d shell of Sr is wide enough to take in part of the neighbours' states, so its weight at the Fermi level can be too high.", "The remaining notes are on the crystal's structure and ground state.", "r²SCAN can give a metal moments that are too large, or that the real one lacks, and can choose the wrong order."], "caution": "The crystal's structure or ground state is in some doubt; see the notes after the results.", "values": {"filled_shells": {"Co 3d": {"electrons_per_atom": 7.7, "centre_eV": -2.25, "lower_mark_eV": -5.0, "upper_mark_eV": -0.8}, "Pd 4d": {"electrons_per_atom": 9.7, "centre_eV": -2.28, "lower_mark_eV": -2.7, "upper_mark_eV": -1.7}, "N 2p": {"electrons_per_atom": 4.5, "centre_eV": -3.97, "lower_mark_eV": -6.0, "upper_mark_eV": -1.7}}, "states_at_the_fermi_level_per_eV_per_atom": 0.16, "mean_states_per_eV_per_atom_in_ranges_from_the_fermi_level": {"−1.5 to 0 eV": 0.58, "−0.3 to 0 eV": 0.18, "0 to 0.3 eV": 0.14, "0 to 1.5 eV": 0.44}, "shares_at_the_fermi_level_percent": {"Sr 4d": 47, "Co 3d": 19, "Pd 4d": 13, "N 2p": 2, "the rest": 19}, "states_at_the_fermi_level_per_eV_per_atom_of_its_element": {"Sr 4d": 0.18, "Co 3d": 0.15, "Pd 4d": 0.11, "N 2p": 0.015}}, "structure": {"cell": {"a": 5.36, "c": 3.562}, "sites": [["Sr", "2e", 0, 0.5, 0.5], ["Co", "1a", 0, 0, 0], ["Pd", "1c", 0.5, 0.5, 0], ["N", "1b", 0, 0, 0.5]], "relaxed_in": "r²SCAN", "starting_structure": "a calculated one from the Alexandria database"}, "ground_state": {"method": "r²SCAN", "program": "our DFT code", "energy_above_hull_meV_per_atom": 39, "magnetic_order": "antiferromagnetic"}, "notes_on_the_results": {"notes": ["Within 1.5 eV of the Fermi level the density of states, per eV and atom and averaged over about 0.1 eV, is highest (1.28) at −0.90 eV. It stays above half of that from −1.03 to −0.73 eV. Within 1.5 eV of the Fermi level it is lowest (0.12) at +0.10 eV.", "The remaining notes are on the crystal's structure and ground state.", "The ground state's bands, in r²SCAN, touch or overlap only slightly, and that functional can close a real gap."]}, "run_times": {"this_property": ["Our DFT code, r²SCAN single point with density of states, 2 runs (10 atoms, 252 k-points, 1,452-point k-mesh for the density of states, spin-polarised): 35 to 36 s each on 16 vCPUs (AMD EPYC).", "Of these, the runs added for the analysis of the shells (methods run: r²SCAN) used 9.6 vCPU-minutes.", "Of these, the runs added for the analysis of the Fermi level (methods run: r²SCAN) used 9.3 vCPU-minutes.", "A calculation may also rest on runs that weren't added for it."]}}